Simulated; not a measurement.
{"formula": "Cs2TlNpCl6", "space_group": "Pmmn", "property": "relaxed structure and formation energy", "method": {"name": "r²SCAN+U (U = 1 eV on Np)", "program": "dft", "known_error": "On 18 oxides and halides of Np and Pu in our tests, each left out of the fit of its elements' energies, it missed measured formation enthalpies by 0.04 eV per atom on average, but, partly against estimated enthalpies, it put some halides 0.05 to 0.27 too low."}, "notes": ["A learned potential took the relaxation's first steps, and DFT finished it. No distortion of lower symmetry was looked for, except any that an order of spins or orbitals brings, so the crystal may be unstable against one.", "The values with spin–orbit coupling rest on a further run, with no atom moved and the spins started along c. All the others leave it out.", "The hull is built from a list of measured and predicted phases of these elements, in the same method. Most of those were relaxed by a learned potential and then loosely by DFT, which in a few left the potential's cell as it was.", "The energies of the metals with a U, and of O₂, F₂ and Cl₂, each have a shift that is fitted to measured formation enthalpies.", "In our tests on halides, partly against estimated enthalpies, the method favoured trivalent Np too much, by up to 0.25 eV per atom, which bears on the energy above the hull.", "A label such as Cl1 counts that element's sites, in the structure's order.", "The formation energy is relative to bcc Cs, hcp Tl, Np's fitted energy and Cl₂'s fitted energy.", "Our list of phases has no other structure of this formula, so none was compared.", "The moments on neptunium are the spins alone, without the orbital moment, which opposes the spin and is usually as large or larger. The real moments on neptunium, and their order, may be quite different, or they may vanish.", "Neptunium has no stable isotope, so this crystal is radioactive.", "The formation energy isn't corrected for spin–orbit coupling.", "In our tests on NpO₂ and PuO₂, the gap in r²SCAN+U was 0.9 to 1.4 eV too narrow (against the measured gaps in McCleskey et al., J. Appl. Phys. 113, 013515, 2013).", "With spin–orbit coupling a gap in r²SCAN+U is usually too narrow, so it needn't be nearer the real one than the gap without.", "r²SCAN+U can choose the wrong magnetic order, or give one to a crystal that really has none."], "caution": "Some of these results are doubtful; see the notes after them.", "structure": {"origin_choice": 2, "cell": {"a": 7.882, "b": 11.533, "c": 8.688}, "sites": [["Cs", "4e", 0.25, 0.0309, 0.1978], ["Tl", "2a", 0.25, 0.25, 0.7104], ["Np", "2b", 0.25, 0.75, 0.7855], ["Cl", "4e", 0.25, 0.512, 0.796], ["Cl", "4f", 0.0117, 0.25, 0.4193], ["Cl", "4f", 0.5072, 0.25, 0.9858]], "relaxed_in": "r²SCAN+U (U = 1 eV on Np)", "before_relaxation": {"source": "a calculated one from the Alexandria database", "space_group": "Pmmn", "origin_choice": 2, "cell": {"a": 7.988, "b": 11.625, "c": 8.645}, "sites": [["Cs", "4e", 0.25, 0.0303, 0.2016], ["Tl", "2a", 0.25, 0.25, 0.7131], ["Np", "2b", 0.25, 0.75, 0.7823], ["Cl", "4e", 0.25, 0.5151, 0.7913], ["Cl", "4f", 0.0059, 0.25, 0.4252], ["Cl", "4f", 0.5109, 0.25, 0.9899]]}}, "values": {"formation_energy_eV_per_atom": -2.125, "energy_above_hull_meV_per_atom": 34, "band_gap_eV": 2.8, "gap_is_direct": false, "least_direct_gap_eV": 2.83, "density_g_per_cm3": 3.87, "volume_Å3_per_atom": 39.49, "magnetic_order": "ferromagnetic", "kind_of_order_is_decided_in_this_method": false, "net_moment_μB_per_formula_unit": 4.0, "band_gap_with_spin_orbit_eV": 2.32, "dimensions_of_bonding": 3, "is_polar": false, "nearest_neighbours_Å": {"Np–Cl": 2.72, "Tl–Cl": 3.11, "Cs–Cl": 3.53}, "neighbours": {"Cs": "9 Cl at 3.53 to 4.09 Å", "Tl": "6 Cl (2 at 3.11, 2 at 3.14 and 2 at 3.15 Å) [TlCl₆ octahedron, angles 73 to 103°]", "Np": "6 Cl (2 at 2.72, 2 at 2.75 and 2 at 2.76 Å) [NpCl₆ octahedron, angles 87 to 98°]", "Cl1": "1 Np at 2.75 Å, 1 Tl at 3.11 Å and 3 Cs (1 at 3.53 and 2 at 3.95 Å)", "Cl2": "1 Np at 2.72 Å, 1 Tl at 3.15 Å and 2 Cs at 3.69 Å", "Cl3": "1 Np at 2.76 Å, 1 Tl at 3.14 Å and 4 Cs (2 at 3.73 and 2 at 4.09 Å)"}, "lowest_mixture_of_other_formulas": [{"formula": "Cs2NpCl5", "space_group": "Pnma", "share_of_atoms": 0.8, "formation_energy_eV_per_atom": -2.408, "structure_is_by_analogy": true}, {"formula": "TlCl", "space_group": "Cmcm", "share_of_atoms": 0.2, "formation_energy_eV_per_atom": -1.166, "structure_is_from": "the Materials Project"}], "energy_above_that_mixture_meV_per_atom": 34}, "notes_on_the_results": {"notes": ["Through its 6 Cl, Tl shares corners with 6 Np. Through its 6 Cl, Np shares corners with 6 Tl. That count leaves out Cs.", "The magnetic order is undecided, since the lowest states are too close to rank with confidence. The spins lie 7.9 Å or more apart and hardly couple, so they would be paramagnetic at all but the lowest temperatures.", "Occupations of the f shells' natural orbitals, out of 1 for each spin, with U = 1 eV on Np: Np, majority 1.00 × 3, 0.99, 0.05, 0.03, 0.01 and minority 0.04, 0.03 × 2, 0.01 × 3, 0.00. These 5f orbitals are found without spin–orbit coupling, which would mix them, so the real states are combinations of them.", "The electrons with a U may settle in several states, and this is the lowest that a search found in this cell.", "The band gap is indirect, from the zone-boundary point k = (0.5, 0.5, 0.5) to the zone-boundary point k = (0.5, 0, 0.5). At their nearest, the two edges' k-points lie 0.27 Å⁻¹ apart. Both edges of the gap belong to the majority spin. The least direct gap within one spin lies at a point near k = (0.47, 0.4, 0.5). Here k is in the reciprocal axes of the conventional cell."]}, "run_times": {"relaxation_and_ground_state": ["The learned potential PET-OMat, first guess at the structure, which DFT may not use (20 atoms): 9 s on 4 vCPUs (AMD EPYC).", "r²SCAN+U single point, 8 runs (20 atoms, spin-polarised): from 48 s (18 k-points, light settings) to 2.9 min (18 k-points) on 4 vCPUs (Intel Xeon), summing to 13 min.", "r²SCAN+U single point, 4 runs (40 atoms, spin-polarised, light settings): from 35 s to 55 s (both of those: 8 k-points) on 16 vCPUs (Intel Xeon), summing to 3.1 min.", "r²SCAN+U search for the lowest filling of the orbitals, 2 runs (20 atoms, 4 k-points, spin-polarised, light settings): 36 to 61 s each on 4 vCPUs (Intel Xeon).", "r²SCAN+U relaxation, 3 runs (20 atoms, spin-polarised): from 1.8 min (72 k-points, 2 steps) to 4.9 min (18 k-points, 8 steps) on 16 vCPUs (Intel Xeon), summing to 9.4 min.", "r²SCAN+U single point with band energies, 4 runs (20 atoms, spin-polarised): from 41 s (8 k-points, bands at 16 k-points) to 3.0 min (72 k-points, bands at 49 k-points) on 16 vCPUs (Intel Xeon), summing to 6.6 min.", "r²SCAN+U+SOC single point with band energies (20 atoms, 8 k-points, bands at 16 k-points): 4.0 min on 16 vCPUs (Intel Xeon).", "r²SCAN+U+SOC single point with band energies (20 atoms, 8 k-points, with a search for the band edges over many further k-points): 34 min on 32 vCPUs (Intel Xeon).", "Together these used 26 vCPU-hours."]}}